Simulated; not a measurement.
{"formula": "LaPt2SbAs", "space_group": "P4/nmm", "property": "orbital make-up of the electronic states", "method": {"name": "r²SCAN, with Löwdin's projections of the states", "program": "our DFT code", "known_error": "In our tests on 61 crystals, our DFT code and VASP agreed within 0.05 eV on a centre and 1 point on a share nine times in ten, but another choice of orbitals often changes a share by 10 to 60% of itself, and typically moves a centre by 0.1 eV, or by 0.3 for an early metal's d and 0.7 for a metal's p."}, "notes": ["Our DFT code projects the states on free atoms' orbitals, made orthogonal by Löwdin's method, and our own script averages over energy, so counts and shares are approximate.", "A shell's centre is the mean energy of the middle 80% of its filled states, over all its element's atoms, and its marks are the means around their 10% and 90% points. Its count includes its share of the bonds, so a formally empty shell has one too.", "Energies are from the Fermi level, and states are counted down to −12 eV, or −17 for La 5d, Sb 5s, Sb 5p, As 4s and As 4p. A shell may have gaps between its marks, so its centre is a mean and needn't be a level. Weight in a distant band can pull a mark far out, and the centre too.", "Densities of states are of both spins, and are converged to about 5%, except beside narrow peaks and in dips. Those at the Fermi level are averaged over about 0.1 eV, so beside a steep edge they take in its tail.", "The rest of the states lies in shells that aren't named, such as most elements' outer s, or in no orbital, as between the atoms. Most metals' empty p shells aren't projected on, so their neighbours' counts and shares take in part of that weight.", "The d shell of La is wide enough to take in part of the neighbours' states, so its weight in the filled states and at the Fermi level can be too high.", "The f shell of La is empty in the free atom, so its count is mixed in from other states, and its weight in the filled states and at the Fermi level depends much on the projection.", "These states are calculated without spin–orbit coupling, which would split Pt 5d and Sb 5p."], "values": {"filled_shells": {"La 5d": {"electrons_per_atom": 2.1, "centre_eV": -2.95, "lower_mark_eV": null, "upper_mark_eV": -0.5}, "La 4f": {"electrons_per_atom": 0.2, "centre_eV": -1.98, "lower_mark_eV": -5.4, "upper_mark_eV": -0.3}, "Pt 5d": {"electrons_per_atom": 9.0, "centre_eV": -3.86, "lower_mark_eV": -5.8, "upper_mark_eV": -1.8}, "Sb 5s": {"electrons_per_atom": 1.5, "centre_eV": -10.49, "lower_mark_eV": -11.4, "upper_mark_eV": -4.6}, "Sb 5p": {"electrons_per_atom": 3.4, "centre_eV": -4.24, "lower_mark_eV": -6.4, "upper_mark_eV": -0.8}, "As 4s": {"electrons_per_atom": 1.7, "centre_eV": -11.65, "lower_mark_eV": -13.2, "upper_mark_eV": -3.9}, "As 4p": {"electrons_per_atom": 3.5, "centre_eV": -4.37, "lower_mark_eV": -7.0, "upper_mark_eV": -1.2}}, "states_at_the_fermi_level_per_eV_per_atom": 0.28, "mean_states_per_eV_per_atom_in_ranges_from_the_fermi_level": {"−1.5 to 0 eV": 0.5, "−0.3 to 0 eV": 0.3, "0 to 0.3 eV": 0.3, "0 to 1.5 eV": 0.4}, "shares_at_the_fermi_level_percent": {"Pt 5d": 29, "La 5d": 22, "Sb 5p": 18, "As 4p": 13, "La 4f": 6, "Sb 5s": 2, "As 4s": 2, "the rest": 8}, "states_at_the_fermi_level_per_eV_per_atom_of_its_element": {"La 5d": 0.31, "La 4f": 0.083, "Pt 5d": 0.21, "Sb 5s": 0.027, "Sb 5p": 0.26, "As 4s": 0.022, "As 4p": 0.19}}, "structure": {"origin_choice": 2, "cell": {"a": 4.619, "c": 10.025}, "sites": [["La", "2c", 0.25, 0.25, 0.2588], ["Pt", "2a", 0.75, 0.25, 0], ["Pt", "2c", 0.25, 0.25, 0.6038], ["Sb", "2c", 0.25, 0.25, 0.866], ["As", "2b", 0.75, 0.25, 0.5]], "relaxed_in": "r²SCAN", "starting_structure": "a calculated one from the Open Quantum Materials Database"}, "ground_state": {"method": "r²SCAN", "program": "our DFT code", "energy_above_hull_meV_per_atom": 42, "magnetic_order": "none"}, "notes_on_the_results": {"notes": ["Part of La 5d lies far down, among the s bands, which pull its lower mark down to −8.7 eV, so that isn't given as a value.", "Within 1.5 eV of the Fermi level the density of states, per eV and atom and averaged over about 0.1 eV, is highest (0.77) at the upper end of that range. Within 1.5 eV of the Fermi level it is lowest (0.28) at the Fermi level."]}, "run_times": {"this_property": ["Our DFT code, r²SCAN single point with density of states (10 atoms, 256 k-points, 1,372-point k-mesh for the density of states): 24 s on 16 vCPUs (AMD EPYC)."]}}